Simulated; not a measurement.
{"formula": "Cs2KYbF6", "space_group": "Fm-3m", "property": "orbital make-up of the electronic states", "method": {"name": "r²SCAN, with Löwdin's projections of the states", "program": "our DFT code", "known_error": "In our tests on 61 crystals, our DFT code and VASP agreed within 0.05 eV on a centre and 1 point on a share nine times in ten, but another choice of orbitals often changes a share by 10 to 60% of itself, and typically moves a centre by 0.1 eV, or by 0.3 for an early metal's d and 0.7 for a metal's p."}, "notes": ["Our DFT code projects the states on free atoms' orbitals, made orthogonal by Löwdin's method, and our own script averages over energy, so counts and shares are approximate.", "A shell's centre is the mean energy of the middle 80% of its filled states, over all its element's atoms, and its marks are the means around their 10% and 90% points. Its count includes its share of the bonds, so a formally empty shell has one too.", "What a shell has below the lowest energy that is counted, as in the 2s bands of N, O and F, is left out, so its count can be short.", "Energies are from the valence-band top, and states are counted down to −12 eV, or −17 for Cs 5p and K 3p. A shell may have gaps between its marks, so its centre is a mean and needn't be a level. Weight in a distant band can pull a mark far out, and the centre too.", "The shares of the highest filled and the lowest empty state are means over any states that are degenerate with them. Those within 0.3 eV can differ, since a flatter band nearby can outweigh that state.", "The rest of the states lies in shells that aren't named, such as most elements' outer s, or in no orbital, as between the atoms. Most metals' empty p shells aren't projected on, so their neighbours' counts and shares take in part of that weight.", "The empty d shell of Cs isn't projected on, so the other atoms' shares take in part of that weight.", "The d shell of Yb is wide enough to take in part of the neighbours' states, so its weight in the filled states can be too high.", "These states are calculated without spin–orbit coupling, which would split Cs 5p and Yb 4f.", "The remaining notes are on the crystal's structure and ground state.", "r²SCAN binds trivalent Yb too weakly, by about 0.6 eV for each Yb atom beyond its usual error, and divalent YbCl₂ by 0.4, in our tests against measurement. It also puts Yb's filled 4f levels too high, which narrows the gap of a compound of divalent Yb or closes it.", "Beside the open 4f shell of trivalent Ce, Eu or Yb, the gap in r²SCAN usually opens at the 4f levels, and was 4 to 8 times too narrow in our tests on five oxides.", "With spin–orbit coupling a gap in r²SCAN is usually too narrow, so it needn't be nearer the real one than the gap without.", "r²SCAN can choose the wrong magnetic order, or give one to a crystal that really has none."], "caution": "The crystal's structure or ground state is in some doubt; see the notes after the results.", "values": {"filled_shells": {"Cs 5p": {"electrons_per_atom": 5.9, "centre_eV": -6.79, "lower_mark_eV": -6.9, "upper_mark_eV": -6.3}, "K 3p": {"electrons_per_atom": 6.0, "centre_eV": -11.04, "lower_mark_eV": -11.1, "upper_mark_eV": -11.0}, "Yb 5d": {"electrons_per_atom": 1.1, "centre_eV": -3.7, "lower_mark_eV": -6.7, "upper_mark_eV": -3.2}, "Yb 4f": {"electrons_per_atom": 13.0, "centre_eV": -1.08, "lower_mark_eV": -2.6, "upper_mark_eV": -0.1}, "F 2p": {"electrons_per_atom": 5.7, "centre_eV": -2.92, "lower_mark_eV": -3.7, "upper_mark_eV": -2.3}}, "shares_within_0.3_eV_of_the_valence_band_top_percent": {"Yb 4f": 95, "F 2p": 4}, "shares_within_0.3_eV_of_the_conduction_band_bottom_percent": {"Yb 4f": 95, "F 2p": 5, "the rest": 1}, "shares_of_the_highest_filled_state_percent": {"Yb 4f": 93, "F 2p": 7, "the rest": 1}, "shares_of_the_lowest_empty_state_percent": {"Yb 4f": 95, "F 2p": 4, "the rest": 1}, "other_spins_edge_below_the_valence_band_top_eV": 0.96, "other_spins_edge_above_the_conduction_band_bottom_eV": 4.07, "top_and_bottom_have_opposite_spins": false}, "structure": {"cell": {"a": 9.378}, "sites": [["Cs", "8c", 0.25, 0.25, 0.25], ["K", "4a", 0, 0, 0], ["Yb", "4b", 0.5, 0.5, 0.5], ["F", "24e", 0.2722, 0, 0]], "relaxed_in": "r²SCAN", "starting_structure": "a guess, made by putting other elements into another crystal's structure, and relaxing or resizing it with learned potentials"}, "ground_state": {"method": "r²SCAN", "program": "our DFT code", "energy_above_hull_meV_per_atom": 0, "magnetic_order": "ferromagnetic", "kind_of_order_is_decided_in_this_method": false}, "notes_on_the_results": {"notes": ["The highest energy at which Cs 5p holds most of the states is −6.56 eV, and the next band begins 2.60 eV above that. The highest energy at which K 3p holds most of the states is −11.01 eV, and the next band begins 3.90 eV above that.", "The remaining notes are on the crystal's structure and ground state.", "The magnetic order is undecided, since the lowest states are too close to rank with confidence.", "A distortion to a lower symmetry shifts atoms by up to 0.02 Å, which is averaged out in the structure that is given."]}, "run_times": {"this_property": ["Our DFT code, r²SCAN single point with density of states (10 atoms, 5×5×5 k-mesh, 10×10×10 k-mesh for the density of states, spin-polarised): 36 s on 16 vCPUs (Intel Xeon)."]}}